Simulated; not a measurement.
{"formula": "C5H4N6O4", "space_group": "Pca2_1", "property": "electric field gradients and quadrupole couplings", "method": {"name": "r²SCAN+rVV10", "program": "dft", "known_error": "In our tests on 74 crystals, 83 quadrupole couplings of various elements lay typically 10% from the measured ones, and within 25% four times in five, though small ones can be far off."}, "notes": ["The gradients are for atoms at rest. Vzz is the tensor's principal value of largest size. A coupling is the size of eQVzz/h, for the isotope's tabulated quadrupole moment Q (Stone, IAEA, INDC(NDS)-0833, 2021). A site's number counts its element's sites in the structure's order.", "Our tests had no ²H, and no ¹⁴N in a molecule. Where water or a CH₃, NH₃ or NH₄ group turns, a measured coupling is an average, and can be far smaller.", "The remaining notes are on the crystal's structure and ground state.", "In a crystal of molecules, the gap in r²SCAN+rVV10 was typically 35 to 45% narrower than by G₀W₀ in our tests."], "caution": "Some of these results are doubtful; see the notes after them.", "structure": {"cell": {"a": 8.072, "b": 7.252, "c": 13.737}, "sites": [["C", "4a", 0.105, 0.2324, 0], ["C", "4a", 0.1323, 0.9558, 0.1191], ["C", "4a", 0.1395, 0.7553, 0.228], ["C", "4a", 0.1659, 0.0563, 0.0306], ["C", "4a", 0.1701, 0.5972, 0.2922], ["H", "4a", 0.0992, 0.7197, 0.5954], ["H", "4a", 0.0533, 0.5349, 0.3147], ["H", "4a", 0.2346, 0.6422, 0.3579], ["H", "4a", 0.2538, 0.4964, 0.7545], ["O", "4a", 0.0288, 0.8831, 0.2552], ["O", "4a", 0.0551, 0.6017, 0.9771], ["O", "4a", 0.1202, 0.4038, 0.5977], ["O", "4a", 0.2241, 0.1296, 0.3954], ["N", "4a", 0.0048, 0.6627, 0.5525], ["N", "4a", 0.0236, 0.4772, 0.5401], ["N", "4a", 0.0248, 0.0166, 0.1827], ["N", "4a", 0.1737, 0.2756, 0.9169], ["N", "4a", 0.2077, 0.7941, 0.1446], ["N", "4a", 0.2303, 0.9966, 0.4648]], "relaxed_in": "r²SCAN+rVV10", "starting_structure": "a measured one from the Crystallography Open Database"}, "values": {"sites": {"C1": {"Vzz_1e21_V_per_m2": -1.38, "asymmetry": 0.16}, "C2": {"Vzz_1e21_V_per_m2": 1.46, "asymmetry": 0.92}, "C3": {"Vzz_1e21_V_per_m2": -3.78, "asymmetry": 0.21}, "C4": {"Vzz_1e21_V_per_m2": 1.14, "asymmetry": 0.62}, "C5": {"Vzz_1e21_V_per_m2": 1.62, "asymmetry": 0.26}, "H1": {"Vzz_1e21_V_per_m2": 2.23, "asymmetry": 0.31, "isotope": "2H", "quadrupole_coupling_size_MHz": 0.154, "highest_NQR_line_MHz": 0.128}, "H2": {"Vzz_1e21_V_per_m2": 2.76, "asymmetry": 0.04, "isotope": "2H", "quadrupole_coupling_size_MHz": 0.191, "highest_NQR_line_MHz": 0.145}, "H3": {"Vzz_1e21_V_per_m2": 2.73, "asymmetry": 0.03, "isotope": "2H", "quadrupole_coupling_size_MHz": 0.189, "highest_NQR_line_MHz": 0.143}, "H4": {"Vzz_1e21_V_per_m2": 2.81, "asymmetry": 0.03, "isotope": "2H", "quadrupole_coupling_size_MHz": 0.194, "highest_NQR_line_MHz": 0.147}, "O1": {"Vzz_1e21_V_per_m2": 17.1, "asymmetry": 0.18, "isotope": "17O", "quadrupole_coupling_size_MHz": 10.6, "highest_NQR_line_MHz": 3.15}, "O2": {"Vzz_1e21_V_per_m2": -21.4, "asymmetry": 0.85, "isotope": "17O", "quadrupole_coupling_size_MHz": 13.3, "highest_NQR_line_MHz": 3.6}, "O3": {"Vzz_1e21_V_per_m2": 21.0, "asymmetry": 0.99, "isotope": "17O", "quadrupole_coupling_size_MHz": 13.0, "highest_NQR_line_MHz": 3.44}, "O4": {"Vzz_1e21_V_per_m2": 20.1, "asymmetry": 0.46, "isotope": "17O", "quadrupole_coupling_size_MHz": 12.4, "highest_NQR_line_MHz": 3.6}, "N1": {"Vzz_1e21_V_per_m2": -10.5, "asymmetry": 0.87, "Vzz_axis": "at 86° to the line to its nearest atom, an H", "isotope": "14N", "quadrupole_coupling_size_MHz": 5.17, "highest_NQR_line_MHz": 5.01}, "N2": {"Vzz_1e21_V_per_m2": 1.42, "asymmetry": 0.75, "Vzz_axis": "at 62° to its shortest bond (to O)", "isotope": "14N", "quadrupole_coupling_size_MHz": 0.701, "highest_NQR_line_MHz": 0.658}, "N3": {"Vzz_1e21_V_per_m2": 11.4, "asymmetry": 0.8, "Vzz_axis": "at 64° to its shortest bond (to C)", "isotope": "14N", "quadrupole_coupling_size_MHz": 5.66, "highest_NQR_line_MHz": 5.38}, "N4": {"Vzz_1e21_V_per_m2": 10.3, "asymmetry": 0.93, "Vzz_axis": "at 61° to its shortest bond (to C)", "isotope": "14N", "quadrupole_coupling_size_MHz": 5.07, "highest_NQR_line_MHz": 4.98}, "N5": {"Vzz_1e21_V_per_m2": -6.64, "asymmetry": 0.38, "Vzz_axis": "at 47° to its shortest bond (to C)", "isotope": "14N", "quadrupole_coupling_size_MHz": 3.28, "highest_NQR_line_MHz": 2.77}, "N6": {"Vzz_1e21_V_per_m2": -10.7, "asymmetry": 0.72, "Vzz_axis": "at 30° to its shortest bond (to C)", "isotope": "14N", "quadrupole_coupling_size_MHz": 5.3, "highest_NQR_line_MHz": 4.93}}}, "ground_state": {"method": "r²SCAN+rVV10", "program": "dft", "energy_above_hull_meV_per_atom": 594, "magnetic_order": "none"}, "notes_on_the_results": {"notes": ["By Löwdin's projections, N1's p orbital along the axis of Vzz holds 1.61 electrons, and the two across it 1.17 each on average; N3's p orbital along the axis of Vzz holds 0.85 electrons, and the two across it 1.38 each on average; N6's p orbital along the axis of Vzz holds 1.52 electrons, and the two across it 1.03 each on average. These counts move charge from anions to cations, so they compare only between sites with like neighbours, and to about 0.03 electron. In our tests such counts followed large changes of a gradient, but not always those of about 10%.", "Where the asymmetry is near 1, Vzz's sign and axis say little.", "The remaining notes are on the crystal's structure and ground state.", "Its volume ends 5% smaller than in the measured structure from which it began. The calculation leaves out thermal and zero-point expansion."]}, "run_times": {"this_property": ["r²SCAN+rVV10 single point with electric field gradients (76 atoms, 48 k-points): 65 s on 16 vCPUs (Intel Xeon).", "r²SCAN+rVV10 single point (76 atoms, 48 k-points): 2.1 min on 16 vCPUs (Intel Xeon).", "Together these used 52 vCPU-minutes."]}}